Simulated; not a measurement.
{"formula": "NpIr2B2C", "space_group": "I4/mmm", "property": "electric field gradients and quadrupole couplings", "method": {"name": "r²SCAN", "program": "dft", "known_error": "These runs use the DFT code's usual PAW data, as the ground state did."}, "notes": ["The gradients are for atoms at rest. Vzz is the tensor's principal value of largest size. A coupling is the size of eQVzz/h, for the isotope's tabulated quadrupole moment Q (Stone, IAEA, INDC(NDS)-0833, 2021).", "Spin–orbit coupling is left out, which can move the gradients at and beside Np and Ir. In our tests it moved some heavy elements' by next to nothing, and Bi's in Bi₂Se₃ by over half.", "The gradients are those of the magnetic state, whose order, uneven filling of the orbitals or slight distortion can give a site a gradient or an asymmetry that the structure's symmetry forbids. Where it makes a site's atoms differ, the largest is given. An NQR line leaves out the hyperfine field of that order, which would split it.", "The remaining notes are on the crystal's structure and ground state.", "A partly filled 5f shell has several states in r²SCAN, and a calculation can end in one that is up to 0.1 eV per atom above the lowest, with another gap and another ranking of the magnetic orders. In our tests, r²SCAN's volumes for metals with moments on uranium, plutonium or americium ran from 6% too small to 15% too large.", "The ground state's moments on neptunium are the spins alone, without the orbital moments that spin–orbit coupling brings. The real moments on neptunium, and their order, may be quite different, and in many such metals they vanish.", "DFT can miss strong correlation in the 5f bands of neptunium, so the real states at the Fermi level may be quite different.", "r²SCAN can give a metal moments that are too large, or that the real one lacks, and can choose the wrong order."], "caution": "Some of these results are doubtful; see the notes after them.", "structure": {"cell": {"a": 3.823, "c": 10.383}, "sites": [["Np", "2a", 0, 0, 0], ["Ir", "4d", 0, 0.5, 0.25], ["B", "4e", 0, 0, 0.3539], ["C", "2b", 0, 0, 0.5]], "relaxed_in": "r²SCAN", "starting_structure": "a calculated one from the Alexandria database"}, "values": {"sites": {"Np": {"Vzz_1e21_V_per_m2": null}, "Ir": {"Vzz_1e21_V_per_m2": 41.8, "asymmetry": 0.01, "Vzz_axis": "along c", "isotope": "191Ir", "quadrupole_coupling_size_MHz": 824, "highest_NQR_line_MHz": 412}, "B": {"Vzz_1e21_V_per_m2": -1.16, "asymmetry": 0.05, "isotope": "11B", "quadrupole_coupling_size_MHz": 1.14, "highest_NQR_line_MHz": 0.569}, "C": {"Vzz_1e21_V_per_m2": -2.53, "asymmetry": 0.1}}}, "ground_state": {"method": "r²SCAN", "program": "dft", "energy_above_hull_meV_per_atom": 0, "magnetic_order": "ferromagnetic", "kind_of_order_is_decided_in_this_method": false}, "notes_on_the_results": {"notes": ["In 10²¹ V/m², Vzz comes out as +3.51 (asymmetry 0.59) at Np. That isn't given as a value, since the f shell may be partly filled, and this calculation can't be relied on for which of its orbitals are filled.", "By Löwdin's projections in the DFT code, Ir's d orbitals hold 7.87 electrons, and dxy + dx²−y² − (dxz + dyz)/2 − dz² is −0.22, with z along the axis of Vzz. These counts move charge from anions to cations, so they compare only between sites with like neighbours, and to about 0.03 electron. A positive imbalance makes Vzz more positive, but uneven p orbitals, which aren't counted, often outweigh it.", "The gradient at Ir is less sure than the known error says.", "At B and C, a coarser mesh of k-points may change the gradient by up to a quarter, or by 0.04 × 10²¹ V/m² where it is small.", "The remaining notes are on the crystal's structure and ground state.", "The magnetic order is undecided, since an order that lay near or below parallel spins in rougher runs has no final run on this structure.", "A distortion to a lower symmetry strains the crystal by up to 0.3%, which is averaged out in the structure that is given."]}, "run_times": {"this_property": ["r²SCAN single point with electric field gradients, 2 runs (12 atoms, 1,512 k-points, spin-polarised): 2.2 to 2.8 min each on 16 vCPUs (Intel Xeon).", "r²SCAN search for the lowest filling of the orbitals with electric field gradients (12 atoms, 1,512 k-points, spin-polarised): 8.9 min on 16 vCPUs (Intel Xeon).", "r²SCAN single point with electric field gradients on a coarser k-mesh as a check, 2 runs (12 atoms, 750 k-points, spin-polarised): 55 to 74 s each on 16 vCPUs (Intel Xeon).", "r²SCAN search for the lowest filling of the orbitals with electric field gradients on a coarser k-mesh as a check (12 atoms, 750 k-points, spin-polarised): 5.5 min on 16 vCPUs (Intel Xeon).", "r²SCAN single point (12 atoms, 750 k-points, spin-polarised): 8.4 min on 16 vCPUs (AMD EPYC).", "Together these used 8.0 vCPU-hours."]}}